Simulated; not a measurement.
{"title": "N₂H₄(g) + H* → N₂H₃* + H₂(g), at a surface Ga atom on H-covered GaN(0001)", "sort": "exchange with a surface group", "process": "epitaxy on GaN from the vapour, or its doping, pretreatment or contamination", "equation": "N₂H₄(g) + H* → N₂H₃* + H₂(g)", "surface": "H-covered GaN(0001): the face that ends in Ga. Three top atoms in four bear H. The site is two neighbouring top atoms (Ga and Ga), which each bear H. The step takes place at the first of those two atoms. In the equation, * marks a group on the surface.", "molecules": ["hydrazine"], "series": [{"series": "exchange with a surface group, as the reaction changes (crystal: GaN; face: (0001); cover of the other sites: H; other atom's group: H; at a surface Ga atom, with one top atom in four uncovered)", "what_changes": "the reaction", "here": "N₂H₄(g) + H* → N₂H₃* + H₂(g)"}, {"series": "exchange with a surface group, as the crystal changes (reaction: N₂H₄(g) + H* → N₂H₃* + H₂(g); face: (0001); cover of the other sites: H; other atom's group: H)", "what_changes": "the crystal", "here": "GaN, at a surface Ga atom, with one top atom in four uncovered"}], "method": {"slab": "The slab has 8 atomic layers, and was built at the bulk's r²SCAN+rVV10 lattice constants. Its lowest two layers are held, as is the underside's ending of H on three dangling bonds in four and BF₃ on the fourth. The top's reconstruction and cover were chosen, and weren't tested against others. For this record DFT relaxed all but the 45 held atoms of the slab's 126 (Ga₄₈B₃N₄₈H₁₈F₉), in a periodic cell of 11.01 by 11.01 Å at 120° (1.05 nm²) that is 27.5 Å high.", "dft": "Plane-wave PAW DFT in our DFT code, with a cutoff of 570 eV (around which the plane waves fade out), a 2×2 mesh of k-points shifted from Γ by 0.5 and 0.5 of a step, Gaussian smearing of 0.02 eV and a dipole correction. Each gas is one molecule in a box, at the same cutoff. Structures were converged on r²SCAN+rVV10's own forces, to 0.03 eV/Å unless a doubt says otherwise, by our optimiser, in which a learned potential only chooses the next point. Each energy is then a single point with a search for lower electronic states, magnetic ones included. The values in HSE06-D3(BJ), rev-vdW-DF2, RPBE and ωB97M-V are such single points on r²SCAN+rVV10's structures, and not those methods' own minima or saddles. RPBE has no dispersion term, so can put a state that dispersion binds, as it does a large adsorbed molecule, far too high.", "search": "Paths were searched with the potential PET-MAD (PET-MAD-S 1.6, learned from r²SCAN without spin), with D3(BJ) added. From 1 choice of reacting atoms it relaxed 112 poses with the bonds half made, tried to climb from 19 of them to saddles, and drove the bonds from 10 other starts, and found 20 paths, repeats included. 3 of the lowest paths were then tried in DFT. The record gives one that runs downhill from the gas if there is one, and otherwise the lowest, preferring those without side reactions. Each saddle has a negative curvature in DFT, and was followed down on both sides. A lower path, or another reaction altogether, may exist. Any barrier between the gas and the path's start wasn't searched for in DFT.", "zero_point_terms": "They are harmonic, from the vibrations of 11 atoms at and around the reacting bonds, with all the others held. Each is for r²SCAN+rVV10's own states, and needn't suit a method whose value is between others.", "warnings": "The optimiser's points go through the program's interface for dynamics, which can warn of a trajectory's energy whenever the search jumps to an unrelated structure. A real change of electronic state at a given structure shows against its single point, and is then listed as a doubt."}, "known_errors": ["This sort of step hasn't been checked against measurements. Where 17 of our saddles' energies from the gas were set against experiments, mostly for small molecules on silicon and metals, r²SCAN+rVV10 was off by 0.38 eV on average (70% of their mean size), and too low in 16. On the same structures the error was 0.30 eV (55%) in rev-vdW-DF2, 0.28 eV (51%) in RPBE.", "In 94 random steps of this kind, a second search with two to four times the tries found a path more than 0.1 eV lower, or one with no barrier, in 6, where barriers averaged 1.0 eV. Six slower ones hadn't ended, and neither search can find a mechanism that wasn't among its routes.", "On our structures, mostly of non-metals, VASP's single points repeated 133 of r²SCAN+rVV10's barriers to 0.008 eV on average (1% of their mean size), and 159 reaction energies to 0.012 eV (1%). A finer k-mesh moved such values by under 0.01 eV on average (under 1%), and by 0.17 eV at most.", "Energies are electronic ones, extrapolated to no smearing, with no zero-point, thermal or entropy terms and no spin–orbit coupling. They hold for this slab and coverage, and the slab's size wasn't varied for this case."], "reacting_bonds": {"site_and_mechanism": "the molecule's H atom bonds to the surface group's H atom, and the rest of the molecule stays on the surface", "bonds_to_form": ["H129–H125"], "bonds_to_break": ["N128–H129", "Ga6–H125"], "pairs_that_the_search_drew_together": ["N128–Ga6"]}, "outcome": "Two saddles were found on the path.", "values": [{"quantity": "barrier", "definition": "The energy of saddle 2 less that of intermediate 1. It's the path's largest rise from a minimum to a later saddle.", "eV": {"r²SCAN+rVV10": 1.79, "HSE06-D3(BJ)": 1.87, "rev-vdW-DF2": 1.61, "RPBE": 1.52, "ωB97M-V": 2.03}, "agreement": "The slab's 4 methods with dispersion span 0.42 eV, or 23% of r²SCAN+rVV10's value.", "zero_point_term_to_add_eV": {"r²SCAN+rVV10": -0.18}}, {"quantity": "saddle's energy from the gas", "definition": "The energy of saddle 2 less that of the reactants apart. It's negative where the saddle lies below the gas's level.", "eV": {"r²SCAN+rVV10": -0.57, "HSE06-D3(BJ)": -0.44, "rev-vdW-DF2": -0.46, "RPBE": 0.33, "ωB97M-V": -0.32}, "agreement": "The slab's 4 methods with dispersion agree on the sign, and span 0.25 eV, or 44% of r²SCAN+rVV10's value. RPBE, without dispersion, has the opposite sign to r²SCAN+rVV10.", "zero_point_term_to_add_eV": {"r²SCAN+rVV10": -0.06}}, {"quantity": "reverse barrier", "definition": "The energy of saddle 1 less that of intermediate 1. It's the largest such rise on the way back from the path's end.", "eV": {"r²SCAN+rVV10": 1.21, "HSE06-D3(BJ)": 1.2, "rev-vdW-DF2": 1.12, "RPBE": 1.07, "ωB97M-V": 1.26}, "agreement": "The slab's 4 methods with dispersion span 0.14 eV, or 12% of r²SCAN+rVV10's value.", "zero_point_term_to_add_eV": {"r²SCAN+rVV10": -0.07}}, {"quantity": "adsorption energy", "definition": "The energy of the path's start less that of the reactants apart. It's negative where the gas binds, before it reacts. Only places near the reacting sites were searched.", "eV": {"r²SCAN+rVV10": -1.92, "HSE06-D3(BJ)": -1.92, "rev-vdW-DF2": -1.69, "RPBE": -0.98, "ωB97M-V": -1.91}, "agreement": "The slab's 4 methods with dispersion agree on the sign, and span 0.23 eV, or 12% of r²SCAN+rVV10's value. RPBE, without dispersion, has the same sign as r²SCAN+rVV10.", "zero_point_term_to_add_eV": {"r²SCAN+rVV10": 0.1}}, {"quantity": "reaction energy", "definition": "The energy of the products apart less that of the reactants apart. It's negative where the step releases energy. The surface after was relaxed from this path's end, and may not be in its lowest form.", "eV": {"r²SCAN+rVV10": -1.34, "HSE06-D3(BJ)": -1.24, "rev-vdW-DF2": -1.19, "RPBE": -0.57, "ωB97M-V": -1.3}, "agreement": "The slab's 4 methods with dispersion agree on the sign, and span 0.15 eV, or 11% of r²SCAN+rVV10's value. RPBE, without dispersion, has the same sign as r²SCAN+rVV10.", "zero_point_term_to_add_eV": {"r²SCAN+rVV10": -0.16}}, {"quantity": "reaction energy before anything leaves", "definition": "The energy of the path's end less that of the reactants apart.", "eV": {"r²SCAN+rVV10": -1.55, "HSE06-D3(BJ)": -1.47, "rev-vdW-DF2": -1.35, "RPBE": -0.53, "ωB97M-V": -1.54}, "agreement": "The slab's 4 methods with dispersion agree on the sign, and span 0.20 eV, or 13% of r²SCAN+rVV10's value. RPBE, without dispersion, has the same sign as r²SCAN+rVV10.", "zero_point_term_to_add_eV": {"r²SCAN+rVV10": -0.07}}, {"quantity": "desorption energy of what leaves", "definition": "The energy of the products apart less that of the path's end. It includes the surface's relaxation afterwards, and no barrier to it was searched for.", "eV": {"r²SCAN+rVV10": 0.22, "HSE06-D3(BJ)": 0.23, "rev-vdW-DF2": 0.16, "RPBE": -0.04, "ωB97M-V": 0.24}, "agreement": "The slab's 4 methods with dispersion agree on the sign, and span 0.08 eV, or 36% of r²SCAN+rVV10's value. RPBE, without dispersion, has the opposite sign to r²SCAN+rVV10.", "zero_point_term_to_add_eV": {"r²SCAN+rVV10": -0.09}}], "rate_constants": {"about": "log₁₀ of rates in s⁻¹ over one saddle at one site, by harmonic transition-state theory. Each takes its method's energies, and r²SCAN+rVV10's quantum vibrations of the atoms that the zero-point terms cover, with those under 50 cm⁻¹ raised to that. The spread is that of the methods with dispersion. It isn't the whole error, since tunnelling, other paths, anharmonic motion and the other atoms' entropy are left out. None is given where a barrier is too low for the theory, or from a molecule that the method binds by under 3kT. They haven't been checked against measurements, and aren't rates of growth or etching.", "tables": [{"of": "From the gas over saddle 2. It's for a free site and an ideal gas at 1 Torr, and holds while adsorbed molecules mostly desorb again. None is given where they would mostly fill the site.", "rates": [{"celsius": 700, "log10_per_second": {"r²SCAN+rVV10": 4.3, "HSE06-D3(BJ)": 3.6, "rev-vdW-DF2": 3.7, "RPBE": -0.4, "ωB97M-V": 2.9}, "spread_in_decades": 1.4}, {"celsius": 900, "log10_per_second": {"r²SCAN+rVV10": 3.8, "HSE06-D3(BJ)": 3.2, "rev-vdW-DF2": 3.4, "RPBE": -0.1, "ωB97M-V": 2.7}, "spread_in_decades": 1.1}, {"celsius": 1100, "log10_per_second": {"r²SCAN+rVV10": 3.6, "HSE06-D3(BJ)": 3.1, "rev-vdW-DF2": 3.2, "RPBE": 0.2, "ωB97M-V": 2.6}, "spread_in_decades": 1.0}]}, {"of": "From intermediate 1 over saddle 2.", "rates": [{"celsius": 700, "log10_per_second": {"r²SCAN+rVV10": 4.9, "HSE06-D3(BJ)": 4.5, "rev-vdW-DF2": 5.9, "RPBE": 6.3, "ωB97M-V": 3.7}, "spread_in_decades": 2.2}, {"celsius": 900, "log10_per_second": {"r²SCAN+rVV10": 6.4, "HSE06-D3(BJ)": 6.0, "rev-vdW-DF2": 7.2, "RPBE": 7.5, "ωB97M-V": 5.4}, "spread_in_decades": 1.8}, {"celsius": 1100, "log10_per_second": {"r²SCAN+rVV10": 7.5, "HSE06-D3(BJ)": 7.2, "rev-vdW-DF2": 8.1, "RPBE": 8.4, "ωB97M-V": 6.6}, "spread_in_decades": 1.5}]}, {"of": "Backwards from intermediate 1 over saddle 1. The molecule can desorb instead, so this doesn't rank gases by how readily they react.", "rates": [{"celsius": 700, "log10_per_second": {"r²SCAN+rVV10": 7.1, "HSE06-D3(BJ)": 7.1, "rev-vdW-DF2": 7.5, "RPBE": 7.8, "ωB97M-V": 6.8}, "spread_in_decades": 0.7}, {"celsius": 900, "log10_per_second": {"r²SCAN+rVV10": 8.1, "HSE06-D3(BJ)": 8.2, "rev-vdW-DF2": 8.5, "RPBE": 8.7, "ωB97M-V": 7.9}, "spread_in_decades": 0.6}, {"celsius": 1100, "log10_per_second": {"r²SCAN+rVV10": 8.8, "HSE06-D3(BJ)": 8.9, "rev-vdW-DF2": 9.2, "RPBE": null, "ωB97M-V": 8.7}, "spread_in_decades": 0.5}]}]}, "states": {"about": "All of these are r²SCAN+rVV10's, unless a key names another method. An atom's number is its place in the cell, and a bonded neighbour is any atom within about 1.3 times the sum of the covalent radii, which at a saddle can be a mere contact. Energies count from the surface before the step, with any arriving gas far away. An imaginary wavenumber is from DFT's curvature along a direction that the optimiser's model gave, so its size is a lower limit. Stiff vibrations are the harmonic ones above 1300 cm⁻¹, of the atoms around the reacting bonds alone. A slab's gap and edges are those of the whole thin slab at its k-points, surface states and underside included, so they aren't the material's own. Those points omit Γ, so they can overstate even the slab's gap, and serve only to compare states. Where a molecule has no bound empty level, its LUMO is a state of its box. The dipole is the whole cell's, and is positive where its positive end is on top.", "in_order": [{"state": "the surface before the step", "is": "a minimum", "lengths_Å": {"Ga6–H125": 1.55}, "stiff_vibrations_per_cm": [1991], "bonded_neighbours_Å": {"Ga6": "H125 1.55, N17 1.96, N16 1.98, N20 1.99", "H125": "Ga6 1.55"}, "bader_charges_e": {"Ga6": 1.49, "H125": -0.37}, "gap_eV": {"r²SCAN+rVV10": 3.24, "HSE06-D3(BJ)": 4.14}, "band_edges_from_the_vacuum_eV": {"r²SCAN+rVV10": {"highest_filled": -7.14, "lowest_empty": -3.9}, "HSE06-D3(BJ)": {"highest_filled": -7.67, "lowest_empty": -3.53}}, "dipole_e_Å": 0.63}, {"state": "the arriving gas", "is": "a molecule of N₂H₄", "lengths_Å": {"N128–H129": 1.01}, "stiff_vibrations_per_cm": [1305, 1338, 1673, 1688, 3439, 3453, 3548, 3554], "bonded_neighbours_Å": {"N128": "H129 1.01, H130 1.02, N127 1.43", "H129": "N128 1.01"}, "bader_charges_e": {"N128": -0.69, "H129": 0.35}, "homo_lumo_gap_eV": {"r²SCAN+rVV10": 5.76, "HSE06-D3(BJ)": 6.3}}, {"state": "the path's start", "is": "a minimum", "energy_eV": -1.92, "lengths_Å": {"H129–H125": 3.62, "N128–H129": 1.02, "Ga6–H125": 1.55, "N128–Ga6": 3.67}, "bonded_neighbours_Å": {"Ga6": "H125 1.55, N17 1.96, N16 1.98, N20 1.98", "H125": "Ga6 1.55", "N128": "H129 1.02, H130 1.02, N127 1.44", "H129": "N128 1.02"}, "bader_charges_e": {"Ga6": 1.49, "H125": -0.38, "N128": -0.67, "H129": 0.37, "sum over the atoms from the gas": 0.11}, "gap_eV": {"r²SCAN+rVV10": 3.3, "HSE06-D3(BJ)": 4.2}, "dipole_e_Å": 1.16, "other_bonds_since_the_reactants": "Ga1–N127 formed"}, {"state": "saddle 1", "is": "a saddle", "energy_eV": -1.15, "lengths_Å": {"H129–H125": 2.78, "N128–H129": 1.02, "Ga6–H125": 1.83, "N128–Ga6": 2.36}, "angles_deg": {"N128–H129–H125": 80, "Ga6–H125–H129": 76}, "imaginary_wavenumber_per_cm": 305, "stiff_vibrations_per_cm": [1432, 1593, 1610, 3341, 3354, 3464, 3496], "bonded_neighbours_Å": {"Ga6": "H125 1.83, N17 1.94, N20 1.97, N16 2.01, N128 2.36", "H125": "Ga6 1.83", "N128": "H129 1.02, H130 1.02, N127 1.45, Ga6 2.36", "H129": "N128 1.02"}, "bader_charges_e": {"Ga6": 1.62, "H125": -0.5, "N128": -0.75, "H129": 0.41}, "gap_eV": {"r²SCAN+rVV10": 3.24, "HSE06-D3(BJ)": 4.1}, "dipole_e_Å": 1.45, "other_bonds_since_the_reactants": "Ga1–N127 formed"}, {"state": "intermediate 1", "is": "a minimum", "energy_eV": -2.36, "lengths_Å": {"H129–H125": 3.69, "N128–H129": 1.02, "Ga6–H125": 3.66, "N128–Ga6": 2.19}, "stiff_vibrations_per_cm": [1442, 1579, 1597, 1926, 3316, 3323, 3474, 3477], "bonded_neighbours_Å": {"Ga6": "N17 1.90, N20 1.90, N16 1.91, N128 2.19", "H125": "Ga10 1.56", "N128": "H129 1.02, H130 1.03, N127 1.46, Ga6 2.19", "H129": "N128 1.02"}, "bader_charges_e": {"Ga6": 1.65, "H125": -0.4, "N128": -0.78, "H129": 0.43}, "gap_eV": {"r²SCAN+rVV10": 3.35, "HSE06-D3(BJ)": 4.24}, "dipole_e_Å": 1.43, "other_bonds_since_the_reactants": "Ga1–N127 and Ga10–H125 formed"}, {"state": "saddle 2", "is": "a saddle", "energy_eV": -0.57, "lengths_Å": {"H129–H125": 0.87, "N128–H129": 1.65, "Ga6–H125": 3.1, "N128–Ga6": 1.92}, "angles_deg": {"N128–H129–H125": 160, "Ga6–H125–H129": 49}, "imaginary_wavenumber_per_cm": 312, "stiff_vibrations_per_cm": [1459, 1638, 2441, 3430, 3459, 3526], "bonded_neighbours_Å": {"Ga6": "N128 1.92, N20 1.93, N17 1.94, N16 1.94", "H125": "H129 0.87, Ga10 1.93", "N128": "H130 1.02, N127 1.46, Ga6 1.92", "H129": "H125 0.87"}, "bader_charges_e": {"Ga6": 1.69, "H125": -0.29, "N128": -0.85, "H129": 0.26}, "gap_eV": {"r²SCAN+rVV10": 2.55, "HSE06-D3(BJ)": 3.43}, "dipole_e_Å": 1.07, "other_bonds_since_the_reactants": "Ga10–H125 formed"}, {"state": "the path's end", "is": "a minimum", "energy_eV": -1.55, "lengths_Å": {"H129–H125": 0.76, "N128–H129": 3.94, "Ga6–H125": 4.05, "N128–Ga6": 1.93}, "stiff_vibrations_per_cm": [1437, 1591, 3377, 3453, 3523, 4220], "bonded_neighbours_Å": {"Ga6": "N128 1.93, N16 1.94, N17 1.95, N20 1.96", "H125": "H129 0.76", "N128": "H130 1.01, N127 1.46, Ga6 1.93", "H129": "H125 0.76"}, "bader_charges_e": {"Ga6": 1.68, "H125": 0.01, "N128": -0.85, "H129": 0.01}, "gap_eV": {"r²SCAN+rVV10": 3.08, "HSE06-D3(BJ)": 4.11}, "dipole_e_Å": 1.16, "other_bonds_since_the_reactants": "Ga1–N127 formed"}, {"state": "the surface after the step", "is": "a minimum", "lengths_Å": {"N128–Ga6": 1.93}, "stiff_vibrations_per_cm": [1436, 1593, 3372, 3449, 3528], "bonded_neighbours_Å": {"Ga6": "N128 1.93, N16 1.94, N17 1.95, N20 1.97", "N128": "H130 1.01, N127 1.46, Ga6 1.93"}, "bader_charges_e": {"Ga6": 1.68, "N128": -0.85}, "gap_eV": {"r²SCAN+rVV10": 3.0, "HSE06-D3(BJ)": 4.03}, "band_edges_from_the_vacuum_eV": {"r²SCAN+rVV10": {"highest_filled": -6.11, "lowest_empty": -3.12}, "HSE06-D3(BJ)": {"highest_filled": -6.78, "lowest_empty": -2.75}}, "dipole_e_Å": 1.09, "other_bonds_since_the_reactants": "Ga1–N127 formed"}, {"state": "the leaving gas", "is": "a molecule of H₂", "lengths_Å": {"H129–H125": 0.74}, "stiff_vibrations_per_cm": [4431], "bonded_neighbours_Å": {"H125": "H129 0.74", "H129": "H125 0.74"}, "bader_charges_e": {"H125": 0.0, "H129": 0.0}, "homo_lumo_gap_eV": {"r²SCAN+rVV10": 10.91, "HSE06-D3(BJ)": 11.49}}]}, "structures": {"about": "Positions in Å of the reacting groups and the atoms that hold them, with the vacuum along +z. The slab is periodic in its plane, so two bonded atoms may be printed a cell apart. The minima and saddles are r²SCAN+rVV10's.", "the path's start": "Ga1 3.67 0.00 16.32; Ga6 3.65 3.19 16.51; Ga10 3.67 6.35 16.03; N16 4.58 1.60 15.79; N17 1.83 3.18 15.77; N20 4.60 4.75 15.75; H125 3.68 3.29 18.05; N127 3.65 -0.32 18.36; N128 3.90 0.78 19.26; H129 4.16 0.39 20.16; H130 4.71 1.28 18.90; H131 4.29 -1.10 18.51; H132 2.70 -0.66 18.56", "saddle 1": "Ga1 3.66 0.06 16.24; Ga6 3.61 3.30 16.46; Ga10 3.65 6.21 16.25; N16 4.57 1.67 15.76; N17 1.80 3.18 15.78; N20 4.68 4.73 15.63; H125 3.37 4.65 17.66; N127 3.47 0.55 18.29; N128 3.68 1.99 18.43; H129 3.12 2.35 19.20; H130 4.67 2.11 18.63; H131 4.04 0.03 18.95; H132 2.48 0.38 18.49", "saddle 2": "Ga1 3.66 0.04 16.16; Ga6 3.69 3.19 16.32; Ga10 3.65 6.32 16.27; N16 4.62 1.60 15.72; N17 1.84 3.17 15.76; N20 4.62 4.77 15.70; H125 3.53 5.72 18.10; N127 3.42 1.94 18.69; N128 3.85 3.26 18.22; H129 3.52 4.87 18.30; H130 4.84 3.33 18.46; H131 3.90 1.73 19.56; H132 2.43 2.02 18.91", "the path's end": "Ga1 3.67 0.08 16.30; Ga6 3.67 3.08 16.40; Ga10 3.66 6.36 16.10; N16 4.64 1.59 15.64; N17 1.83 3.17 15.76; N20 4.57 4.72 15.82; H125 3.94 6.59 18.42; N127 3.68 0.92 18.22; N128 3.58 2.38 18.20; H129 3.24 6.30 18.41; H130 4.26 2.73 18.86; H131 4.56 0.63 18.66; H132 2.91 0.57 18.79"}, "notes_on_the_results": {"doubts": ["The barrier counts from intermediate 1, in which a bond has already changed, and which lies 0.45 eV below the whole adsorbed gas."]}, "run_times": ["relaxations with the learned potential PET-MAD and D3(BJ) (126 atoms): 36 s on 8 vCPUs (AMD EPYC).", "search for the step's paths with the learned potential PET-MAD and D3(BJ) (132 atoms): 3,863 s on 16 vCPUs (AMD EPYC).", "r²SCAN+rVV10 relaxation in our DFT code, with the learned potential PET-MAD choosing the steps, 5 runs (126 to 132 atoms): 61 to 492 s each on 16 vCPUs (AMD EPYC, Intel Xeon).", "r²SCAN+rVV10 single point in our DFT code, with a search for lower electronic states, 10 runs (126 to 132 atoms): 111 to 673 s each on 16 vCPUs (AMD EPYC, AMD EPYC 9755, Intel Xeon, Intel Xeon 6975P-C).", "r²SCAN+rVV10 relaxation of a molecule in our DFT code, with the learned potential PET-MAD choosing the steps, 2 runs (2 to 6 atoms): 15 to 35 s each on 8 vCPUs (AMD EPYC, Intel Xeon).", "r²SCAN+rVV10 single point of a molecule in our DFT code, with a search for lower electronic states, 2 runs (2 to 6 atoms): 13 to 45 s each on 8 vCPUs (AMD EPYC, AMD EPYC 9755).", "r²SCAN+rVV10 search for saddles and their ends in our DFT code, with the learned potential PET-MAD choosing the steps (132 atoms): 4,295 s on 16 vCPUs (Intel Xeon).", "rev-vdW-DF2 single point of a molecule in our DFT code, with a search for lower electronic states, 2 runs (2 to 6 atoms): 36 to 37 s each on 8 vCPUs (Intel Xeon).", "RPBE single point of a molecule in our DFT code, with a search for lower electronic states, 2 runs (2 to 6 atoms): 6 to 21 s each on 8 vCPUs (AMD EPYC 9755, Intel Xeon).", "HSE06-D3(BJ) single point of a molecule in our DFT code, with a search for lower electronic states, 2 runs (2 to 6 atoms): 23 to 41 s each on 8 vCPUs (AMD EPYC 9755, Intel Xeon).", "ωB97M-V single point of a molecule in our DFT code, with a search for lower electronic states, 2 runs (2 to 6 atoms): 73 to 106 s each on 8 vCPUs (Intel Xeon).", "rev-vdW-DF2 single point in our DFT code, with a search for lower electronic states (126 atoms): 79 s on 16 vCPUs (AMD EPYC).", "RPBE single point in our DFT code, with a search for lower electronic states (126 atoms): 74 s on 16 vCPUs (AMD EPYC).", "HSE06-D3(BJ) single point in our DFT code, with a search for lower electronic states (126 atoms): 25 s on one H200.", "ωB97M-V single point in our DFT code, with a search for lower electronic states (126 atoms): 67 s on one H200.", "rev-vdW-DF2 single points on 6 structures in our DFT code, with a search for lower electronic states (132 atoms): 872 s on 16 vCPUs (AMD EPYC).", "RPBE single points on 6 structures in our DFT code, with a search for lower electronic states (132 atoms): 742 s on 16 vCPUs (Intel Xeon).", "HSE06-D3(BJ) single points on 6 structures in our DFT code, with a search for lower electronic states (132 atoms): 168 s on one H100.", "ωB97M-V single points on 6 structures in our DFT code, with a search for lower electronic states (132 atoms): 401 s on one H100.", "r²SCAN+rVV10 force constants by finite differences in our DFT code, 7 runs (126 to 132 atoms): 372 to 3,644 s each on 16 vCPUs (AMD EPYC, Intel Xeon, Intel Xeon 6975P-C).", "r²SCAN+rVV10 force constants by finite differences in our DFT code, 2 runs (2 to 6 atoms): 83 to 208 s each on 8 vCPUs (AMD EPYC 9755, Intel Xeon)."]}